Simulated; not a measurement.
{"material": "amorphous P₁₃Sb₈S₇₉", "nominal_atomic_percent": {"P": 13.0, "S": 79.0, "Sb": 8.0}, "how_its_cells_were_made": "A learned potential (a NEP) cooled 6 melts of about 100 atoms (starting temperature 1200 K) at 0.7 K/ps, under 0.3 GPa, and another, PET-MAD, annealed them. VASP, in r²SCAN+rVV10 without spin, then relaxed each glass's atoms and volume at 0 K. The melts were cooled under a load, which was chosen to bring six trial glasses near their measured densities. So fast a quench leaves more disorder than a real glass has, and the composition may really crystallise or unmix.", "cell": "Number 5 of 6. One cell's values scatter about the glass's.", "atoms_in_the_cell": {"P": 12, "S": 77, "Sb": 8}, "structure": {"method": "A learned potential's quench, last relaxed in r²SCAN+rVV10 by our DFT code.", "cubic_cell_side_angstrom": 13.844, "positions_angstrom": {"P": [[5.9, 2.33, 1.77], [3.8, 8.29, 4.71], [2.91, 12.06, 13.27], [4.57, 3.58, 10.46], [5.33, 8.13, 7.72], [8.96, 6.69, 2.79], [1.16, 6.65, 10.6], [10.77, 1.69, 11.18], [7.36, 8.48, 0.47], [0.05, 1.5, 2.8], [10.57, 5.82, 7.8], [0.53, 4.26, 4.53]], "S": [[5.54, 2.82, 3.68], [6.32, 2.86, 11.07], [7.16, 7.71, 8.55], [10.11, 1.35, 5.19], [3.64, 10.04, 3.63], [9.75, 5.9, 9.64], [2.98, 3.05, 11.58], [10.26, 5.12, 2.82], [9.2, 0.27, 8.71], [12.48, 13.69, 6.96], [4.63, 11.48, 7.4], [12.56, 10.12, 10.6], [0.88, 3.03, 1.56], [9.3, 9.68, 10.44], [4.43, 11.36, 0.51], [12.07, 4.39, 7.64], [2.29, 0.09, 13.73], [11.96, 11.91, 7.78], [4.5, 3.24, 0.53], [4.8, 9.95, 8.74], [12.87, 1.68, 10.82], [13.36, 13.55, 11.27], [10.8, 10.92, 11.2], [5.53, 4.92, 6.54], [3.83, 2.83, 8.58], [9.17, 12.61, 1.55], [1.4, 5.95, 0.08], [13.8, 10.77, 5.26], [8.28, 0.5, 5.65], [7.17, 5.94, 3.55], [5.32, 2.95, 7.18], [0.72, 12.95, 9.74], [12.91, 8.67, 12.06], [1.31, 10.74, 13.15], [2.01, 3.88, 3.06], [13.35, 6.01, 4.48], [11.5, 11.03, 3.05], [6.95, 11.87, 10.5], [3.92, 6.78, 3.41], [12.15, 9.7, 4.44], [3.57, 11.96, 11.23], [8.55, 6.76, 0.64], [13.57, 10.61, 7.24], [5.75, 0.36, 1.26], [5.74, 8.46, 5.71], [5.97, 8.22, 12.94], [6.45, 12.35, 7.03], [11.52, 13.7, 5.11], [11.44, 7.58, 7.25], [11.15, 2.42, 1.3], [13.84, 7.13, 1.01], [8.97, 9.75, 0.04], [12.37, 0.77, 1.52], [12.15, 10.42, 1.16], [10.1, 0.2, 12.18], [12.96, 6.9, 11.04], [1.17, 0.11, 3.48], [12.92, 2.77, 4.22], [7.31, 0.04, 3.89], [1.49, 4.05, 6.26], [1.06, 8.37, 2.27], [9.05, 5.31, 6.51], [7.78, 3.05, 1.26], [10.57, 3.61, 12.08], [2.44, 8.18, 6.17], [9.71, 2.14, 9.35], [2.66, 13.51, 10.25], [11.93, 3.58, 13.62], [6.5, 9.13, 2.24], [2.07, 8.11, 9.5], [8.21, 12.11, 3.3], [8.18, 11.68, 0.02], [1.13, 4.89, 9.72], [2.26, 7.01, 12.38], [4.84, 5.63, 10.22], [9.49, 8.39, 3.54], [8.25, 10.85, 9.2]], "Sb": [[4.52, 1.26, 12.92], [8.16, 3.71, 3.61], [7.42, 5.2, 8.42], [0.65, 10.77, 1.69], [3.41, 6.28, 8.13], [13.65, 6.19, 7.01], [6.72, 13.84, 9.08], [4.19, 8.73, 1.45]]}}, "density": {"method": "The volume that VASP's r²SCAN+rVV10 gave after the learned potential's quench.", "known_error": "It was about 4% under the measured density in 32 chalcogenide glasses and films.", "g_per_cm3": 2.39}, "thermal_conductivity": {"method": "Calculated by the harmonic theory of Allen and Feldman, in r²SCAN+rVV10 without spin, by our plane-wave PAW DFT code. That relaxed the cell's atoms again at its volume, to 0.003 eV/Å, and found its force constants by perturbation theory, at 300 eV and Γ. They were interpolated to 4×4×4 wavevectors, with the long-ranged forces of the Born charges. A mode's diffusivity sums its couplings to the others by the heat flux, and we gave that sum's delta function a Gaussian's standard deviation of 0.69 meV, which is four spacings of the lower half of the modes. The modes have Bose–Einstein statistics, and the structure is frozen at every temperature. Anharmonicity, the long free paths of sound waves, any electrons' heat and a film's interfaces are left out.", "known_error": "It usually reads low, and it failed its check on changes. For about 35 chalcogenide glasses and films at room temperature, it gave a median of about 0.75 of the measured value, and 0.6 to 1.15 for eight in ten. Most bulk selenides read about 0.7, as did Ge₂Sb₂Te₅, the best-measured film, while one laboratory's films and two Te-rich glasses mostly read high. It followed the changes among bulk Ge–Ga–Se glasses, but among like tellurides it did worse than assuming none. Other temperatures are unchecked, and many such glasses soften or crystallise below 600 K.", "cautions": ["Some of these results are doubtful; see the notes after them."], "at_300_k_w_per_m_k": 0.166, "along_x_y_and_z_at_300_k_w_per_m_k": [0.168, 0.161, 0.17], "by_temperature_w_per_m_k": {"100 K": 0.144, "150 K": 0.155, "200 K": 0.161, "250 K": 0.164, "300 K": 0.166, "400 K": 0.168, "500 K": 0.169, "600 K": 0.17}, "notes_on_the_results": {"cautions": ["In this cell, some interpolated modes away from Γ are imaginary, and are left out."]}}, "run_times": ["r²SCAN+rVV10 relaxation, perturbation theory with a field and Allen–Feldman sums in our DFT code (97 atoms): 645 s on 16 vCPUs (AMD EPYC)."]}